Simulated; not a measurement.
{"formula": "V3S", "space_group": "P4_2/nbc", "property": "dilute substitutional solute", "of": {"solute": "Y", "on_the_site_of": "V"}, "method": {"name": "r²SCAN supercell, relaxed in a fixed cell and corrected for its strain", "program": "dft", "known_error": "In pure non-magnetic metals, plain r²SCAN missed 22 measured heats of solution by 0.13 eV on average and up to 0.5, 32 changes of volume by 0.6 Å³ and up to 3.8, with transition metals' the worst, and 18 bindings with a vacancy by 0.07 eV and up to 0.2, and all three heats at saturation were 0.3 to 0.7 eV too high; no compound was checked."}, "notes": ["One atom of Y took the place of one of V in a supercell of 96 atoms that repeats every 9.3 Å, and the atoms were relaxed in the fixed cell. Each of three unlike sites was calculated.", "An element's sites are numbered in the order in which the structure lists them."], "values": {"replaces": "V", "site": ["V", "8h", 0.6026, 0.25, 0], "heat_of_solution_from_its_element_eV": 1.8, "chemical_potential_of_the_replaced_atom_for_that_heat_from_its_element_eV": 0.0, "heat_of_solution_at_saturation_eV": 3.86, "change_of_volume_Å3_per_solute_atom": 14.9}, "structure": {"origin_choice": 2, "cell": {"a": 9.277, "c": 4.624}, "sites": [["V", "8h", 0.6026, 0.25, 0], ["V", "8j", 0.0471, 0.0471, 0.25], ["V", "8j", 0.6603, 0.6603, 0.25], ["S", "8i", 0.541, 0.25, 0.5]], "relaxed_in": "r²SCAN", "starting_structure": "a calculated one from the Materials Project"}, "ground_state": {"method": "r²SCAN", "program": "dft", "energy_above_hull_meV_per_atom": 32, "magnetic_order": "none"}, "notes_on_the_results": {"notes": ["Its heat of solution on V1 is 1.80 eV, counted from hcp Y (space group P6_3/mmc, ferromagnetic in r²SCAN, unlike the real metal; the moments lower that metal by about 40 meV per Y atom). By these energies the host lies above a mixture of other phases, and so can't grow in equilibrium. The conditions that those would set stand in for its growth, with a chemical potential, counted from the element at 0 K, of 0.00 eV for V. The heat would be 2.18 eV on V2 and 2.72 eV on V3. At saturation the heat on V1 is 3.86 eV, with chemical potentials, counted from the elements at 0 K, of −2.06 eV for Y and 0.00 eV for V, in equilibrium with elemental V, solid VS from the Materials Project and solid Y₂S₃ (structure by analogy). That heat depends on how stable solid Y₂S₃ really is, for which only a predicted structure was used. The higher the heat at saturation, the less dissolves there. The other elements' sites weren't calculated, and may be cheaper. The host lies 32 meV per atom above its competing phases of other formulas, and is taken as level with them for the chemical potentials, which is a convention: setting them by the host and some of those phases could move a heat by many times that much.", "With the Y on V1, relaxing moves the nearest atoms: 4 S by 0.17 Å outwards; 5 V by 0.07 to 0.19 Å outwards. The Y stays on the site, and as nearest neighbours has 4 S at 2.55 Å and 5 V at 2.80 to 2.89 Å. By the cell's stress and the host's bulk modulus, each atom of Y would swell the crystal by 14.9 Å³, or 120% of a mean atom's volume. For the fixed cell's strain, 0.08 eV has been taken off its energy there. For a large misfit, larger cells changed the heats by up to 0.2 eV in our three tests, and may change them by more. This state has no moments, and no run started with one on the solute.", "On V2 the Y would change the volume by +12.9 Å³, and has 4 S at 2.55 to 2.87 Å and 11 V at 2.72 to 3.06 Å. On V3 it would change the volume by +13.6 Å³, and has 12 V at 2.56 to 3.02 Å and 2 S at 2.56 Å.", "No site between the atoms was calculated. Each cell was relaxed again after the Y had been pushed 0.3 Å off its place, so that no symmetry could hold it. That gained no more than 0.02 eV. A lower form may still have been missed. Zero-point motion and the entropy of vibrations are left out."]}, "run_times": {"this_property": ["Choice of a supercell: 3 s on 16 vCPUs (AMD EPYC).", "r²SCAN single point (32 atoms, 450 k-points): 31 s on 16 vCPUs (AMD EPYC).", "r²SCAN single point, 8 runs: from 27 s (32 atoms, 450 k-points) to 6.0 min (96 atoms, 18 k-points, spin-polarised) on 16 vCPUs (AMD EPYC), summing to 29 min.", "r²SCAN relaxation in a fixed cell, 9 runs (96 atoms, 18 k-points): from 82 s (4 steps) to 3.2 min (8 steps) on 16 vCPUs (AMD EPYC), summing to 18 min.", "Together these used 13 vCPU-hours.", "Its runs, timed or not, include those on the perfect crystal, but not any shared ones behind its elements' energies and its competing phases."]}}